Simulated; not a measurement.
{"formula": "PtAs2", "space_group": "Pa-3", "property": "the band gap in LAK, TASK, mTASK or HLE17, semilocal stand-ins for a hybrid", "method": {"name": "a meta-GGA made for gaps, starting from the crystal as relaxed in r²SCAN", "program": "VASP 6.6.1", "settings": {"functional": "TASK"}, "run_in": "TASK", "in_general": "Each meta-GGA is self-consistent on the ground state's structure and magnetic order, without spin–orbit coupling. In our tests against measured gaps, mean errors for s–p semiconductors and wide-gap insulators were: TASK +0.1 and −0.5 eV, mTASK +0.4 and +0.5, LAK −0.2 and −2.4, HLE17 −0.3 and −1.7, and r²SCAN −0.6 and −2.5. All were low for oxides with empty d shells, and TASK averaged −0.7 in oxides and fluorides. VASP gives the levels, and our own scripts find the band edges. Any check in GPAW calls Libxc through a wrapper of our own for LAK and HLE17, and makes some of its PAW files afresh."}, "structure": {"cell": {"a": 6.009}, "sites": [["Pt", "4a", 0, 0, 0], ["As", "8c", 0.384, 0.384, 0.384]], "relaxed_in": "r²SCAN", "starting_structure": "a measured one from the Crystallography Open Database"}, "values": {"band_gap_in_TASK_in_eV": 0.46, "excess_of_the_least_direct_gap_over_the_band_gap_in_TASK_in_eV": 0.78}, "notes_on_the_results": {"notes": ["Band gap in TASK, by VASP, on the structure that r²SCAN gave: 0.46 eV, indirect, from a point near k = (0.37, 0.37, 0) to R. The least direct gap is 1.24 eV, at R. Here k is in the reciprocal axes of the conventional cell.", "Band gap in r²SCAN itself, by our DFT code in the ground state: 0.36 eV, indirect, from a point near k = (0.37, 0.37, 0) to R."]}, "run_times": {"this_calculation": ["VASP, TASK ground state and band-edge search (12 atoms, 5×5×5 k-mesh): 3.2 min on 16 vCPUs (Intel Xeon)."]}}